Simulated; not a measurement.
{"reaction": "[Ca(HSO₄)(H₂O)₇]⁺ ⇌ [Ca(SO₄)(H₂O)₇] + H⁺", "what": "Loss of a proton from Ca(II) with 1 × sulfate, at a net charge of +1", "ligand": {"name": "sulfate", "as_a_neutral_molecule": "H₂SO₄", "SMILES_without_its_movable_protons,_and_with_its_donors_numbered": "[O-:1]S([O-:2])(=[O:3])=[O:4]"}, "about": "An equilibrium in water at 25 °C and infinite dilution, of the sort that decides what wet etches, cleans and polishes dissolve and keep in solution. A complex here has one central atom, and is given in its lowest form found, with whatever number of bound waters that has. Ions and ligands are crossed to fill series, so many of these species would really precipitate, polymerise or react further, or form too slowly to be seen, and none of that is considered.", "series": ["Loss of a proton from M(II) with 1 × sulfate, at a net charge of +1", "Loss of a proton from Ca(II) with 1 × L, at a net charge of +1", "Loss of a proton from Ca(II) with n × sulfate, at a net charge of +3 − 2n", "Loss of a proton from Ca(II) with 1 × sulfate, at a net charge of q"], "method": {"solvent": "There are two models of the water, both inside a continuum. The fuller one gives each solute 12 explicit outer waters, beyond any that are bound to its centre. The other has no outer waters. The continuum has no hydrogen bonds, and hydrates small or highly charged ions too weakly, so without outer waters a reaction that neutralises charge is often too favourable by many powers of ten.", "structures": "The learned potential OrbMol-v2, with a cheap continuum and corrections from DFT, searched the number of bound waters, the donors, the protons' places, the shape and the conformation. The lowest forms were then relaxed in B3LYP-D4 by PySCF, in C-PCM water with SMD's radii, with def2-SVP on H to F, def2-TZVP on heavier atoms (less the main groups' f functions), and diffuse functions on N, chalcogens and halogens. They were ranked by their free energy in ωB97M-V, the main method, less 8 kJ/mol for each bound water, which is our estimate of its gain from outer waters. The lowest was given outer waters, as were any close second and any likely form with one or two more bound waters, which may last only among outer ones. The lowest of those was then taken, by that method and the potential's vibrations, or by DFT's own where those were in doubt. It's used in every method. The model with no outer waters uses the form from which that cluster was begun, which needn't be its own lowest. Except under its clusters, a species is described below as it is with no outer waters.", "outer_waters": "The learned potential searched about 250 arrangements of the outer waters on that form, and B3LYP-D4 relaxed the whole of the likeliest cluster in which the solute keeps its protons and ligands. Its vibrations are from one-sided differences of DFT's forces, less the potential's estimate of their anharmonic error. A solute X has the chemical potential of X(H₂O)₁₂, less that of (H₂O)₁₂ at a twelfth of the liquid's concentration. One minimum so stands for the liquid's many arrangements. Bound waters may come off as it relaxes, which leaves more than 12 outer ones, and those further ones are subtracted at water's own chemical potential. The solute's conformation isn't searched again among the waters, so it may keep an inner hydrogen bond that they would really open. A free ligand, or an ion with only water's ligands, usually has the mean of two or three independent searches. Any CCSD(T) value with outer waters is ωB97M-V's, plus what CCSD(T) changes in the reaction without them, in which each proton is for this counted as H₃O⁺ less H₂O. There is none if a species has another form among the waters.", "free_energies": "All methods share the terms for nuclear motion: a rigid rotor with B3LYP-D4's unscaled harmonic vibrations, from differences of its forces, with Grimme's free-rotor entropy for modes under about 100 cm⁻¹. Small imaginary wavenumbers, which waters' nearly free turns often give, count as real. The terms include the spin's multiplicity and the symmetry number, which for a complex and its clusters is that of its donors on the nearest ideal polyhedron, halved if it's chiral and its ligand isn't. A linear complex has the whole molecule's, if that is larger. Other forms, conformers and orbital degeneracy aren't counted. Solutes are at 1 mol/L, and water is the pure liquid.", "energies": "Final energies are single points by PySCF, in the def2-TZVPD basis with density fitting, in SMD's continuum of water at 25 °C, with SMD18's radii for Br and I and at least 2 Å for each metal. Elements past Kr have def2's scalar-relativistic core potentials, and there is no other relativity, no spin–orbit coupling and no counterpoise correction. The second continuum is C-PCM, with 1.2 times the van der Waals radii (1.32 Å for H, and at least 2.4 Å for metals) and no surface tensions. The values in a vacuum are on the same structures. There most ions with two or more negative charges don't bind their last electrons, which only the basis holds in.", "water": "With outer waters, a water molecule's chemical potential is the step from (H₂O)₁₂ to (H₂O)₁₃, by the means of about 16 searches of each. Without them, it's that of one molecule in the continuum, at 55.34 mol/L.", "protons": "With outer waters, the proton's chemical potential is calculated, as the step from (H₂O)₁₂ to H⁺(H₂O)₁₂. Without them it isn't calculated: its hydration free energy is −1112.5 kJ/mol, which Tissandier and colleagues derived from measurements (as given by Kelly, Cramer and Truhlar, J. Phys. Chem. B 111, 408).", "properties": "Charges, spins and Wiberg's bond orders are of ωB97M-V's orbitals in SMD, in intrinsic atomic orbitals that are built on the free atoms' Hartree–Fock orbitals. The frontier levels are that calculation's too, where the lowest empty one is often a diffuse state, and the dipole is about the centre of mass.", "tests": "Of 464 species that were searched again with twice the starts, 13 came out over 14 kJ/mol lower with outer waters, which is 2.5 powers of ten in a constant, and 13 as much higher. The largest fall was 25 kJ/mol. Of 925 searches of outer waters on ions that had several, 1 ended over 25 kJ/mol above their middle one, or the lower of two. Such a stray is left out, but wouldn't be noticed in a complex with a ligand, which nearly always has only one. In 189 reactions with no outer waters, ωB97M-V/def2-QZVPPD was 2.9 kJ/mol from the main method on average (4.2% of their free energies' mean size). In 189 reactions with no outer waters, ωB97M-V by Psi4 was 0.9 kJ/mol from the main method on average (1.3% of their free energies' mean size).", "runs": "The runs below include those on rival forms, whose warnings needn't apply to the forms that are used."}, "results": [{"model": "with 12 outer waters", "equation": "[Ca(HSO₄)(H₂O)₇]⁺ ⇌ [Ca(SO₄)(H₂O)₇] + H⁺", "known_error": "Against 183 pKa values of complexes and oxoacids that were measured, or follow from measured constants, ωB97M-V's values with 12 outer waters were 1.6 powers of ten off on average (26% of their mean size), with a mean error of −0.3. The other methods' average misses were: PBE0-D3(BJ) 2.2, r²SCAN-D4 2.6, CCSD(T) 2.1 (on 81). Between like-charged cases that differ only in the ion or the ligand, the 1548 changes were off by 55% of their measured mean size, and 90% of the 1221 of a power of ten or more had the right sign. Within one oxidation state, the 563 changes were off by 80% of their measured mean size, and 85% of the 362 of a power of ten or more had the right sign. The check of ωB97M-V, whose marks were 2 powers of ten, 50% and 85%, was missed. For the 50 with this case's charges, the mean error was −0.1, with a standard deviation of 2.5. For the 6 with this ion, the mean error was −1.4, with a standard deviation of 2.6. Too few have this ligand to give an error for those.", "scatter": "Independent searches of one solute's outer waters scatter by about 6 kJ/mol, which here is a standard deviation of about 1.4 in the value.", "pKa": {"ωB97M-V": 0.2, "PBE0-D3(BJ)": -0.2, "r²SCAN-D4": -0.5}, "agreement": "The 3 methods differ in sign, and span 0.7. They share the structures and the model of the water, whose errors aren't in that spread."}, {"model": "with no outer waters", "equation": "[Ca(HSO₄)(H₂O)₇]⁺ ⇌ [Ca(SO₄)(H₂O)₇] + H⁺", "known_error": "Against 184 pKa values of complexes and oxoacids that were measured, or follow from measured constants, ωB97M-V's values with no outer waters were 3.7 powers of ten off on average (61% of their mean size), with a mean error of −1.6. The other methods' average misses were: PBE0-D3(BJ) 3.7, r²SCAN-D4 3.6, LC-ωPBE-D3(BJ) 3.8, CCSD(T) 4.3 (on 98). Between like-charged cases that differ only in the ion or the ligand, the 1583 changes were off by 91% of their measured mean size, and 87% of the 1256 of a power of ten or more had the right sign. Within one oxidation state, the 564 changes were off by 118% of their measured mean size, and 85% of the 363 of a power of ten or more had the right sign. The check of ωB97M-V, whose marks were 2 powers of ten, 50% and 85%, was missed. For the 50 with this case's charges, the mean error was −2.6, with a standard deviation of 3.1. For the 6 with this ion, the mean error was −0.5, with a standard deviation of 2.7. Too few have this ligand to give an error for those.", "pKa": {"ωB97M-V": 0.3, "PBE0-D3(BJ)": 3.1, "r²SCAN-D4": 1.9, "LC-ωPBE-D3(BJ)": 3.0}, "agreement": "The 4 methods agree in sign, and span 2.8. They share the structures and the model of the water, whose errors aren't in that spread.", "in_another_continuum": {"ωB97M-V in C-PCM": -0.2}}], "free_energy's_parts_kJ_per_mol": {"ωB97M-V energy in a vacuum": 977.5, "ωB97M-V SMD solvation": 173.7, "the protons' cited hydration": -1112.5, "B3LYP-D4 nuclear motion, with spin and symmetry": -37.1, "total with no outer waters": 1.6, "ωB97M-V change to the model with outer waters": -0.5, "total with 12 outer waters": 1.1}, "species": [{"species": "[Ca(HSO₄)(H₂O)₇]⁺", "spin": "singlet", "coordination_number": 8, "shape": "square antiprismatic", "bonds_to_the_centre": [{"donor": "sulfuryl O of HSO₄", "B3LYP-D4_lengths_Å": [2.455], "ωB97M-V_bond_orders": [0.07]}, {"donor": "H₂O", "B3LYP-D4_lengths_Å": [2.447, 2.45, 2.452, 2.463, 2.463, 2.486, 2.585], "ωB97M-V_bond_orders": [0.06, 0.06, 0.06, 0.05, 0.06, 0.05, 0.04]}], "ωB97M-V_charges_e": {"Ca": 1.75, "HSO₄": -0.98, "H₂O, on average": 0.03}, "the_ligands'_movable_protons_are_on": {"sulfuryl O": 1}, "most_positive_proton": {"on": "O", "ωB97M-V_charge_e": 0.431, "B3LYP-D4_bond_length_Å": 0.971}, "ωB97M-V_levels_eV": {"highest filled": -10.555, "lowest empty": 0.342}, "ωB97M-V_dipole_D": 29.2, "ωB97M-V_SMD_solvation_energy_kJ_per_mol": -498.0, "B3LYP-D4_zero_point_energy_kJ_per_mol": 513.6, "symmetry_number": 1, "searched": {"relaxations by the learned potential": 220, "constitutions ranked by DFT": 20, "forms that DFT began to relax": 9}, "other_forms": [{"form": "[Ca(HSO₄)(H₂O)₆]⁺", "spin": "singlet", "shape": "dodecahedral", "donors": {"sulfuryl O of HSO₄": 2, "H₂O": 6}, "the_ligands'_movable_protons_are_on": {"sulfuryl O": 1}, "free_energy_above_it_with_no_outer_waters_kJ_per_mol": {"ωB97M-V": 0.9, "PBE0-D3(BJ)": 2.1, "r²SCAN-D4": 3.3, "LC-ωPBE-D3(BJ)": -1.5}}, {"form": "[Ca(HSO₄)(H₂O)₅]⁺", "spin": "singlet", "shape": "pentagonal bipyramidal", "donors": {"sulfuryl O of HSO₄": 2, "H₂O": 5}, "the_ligands'_movable_protons_are_on": {"sulfuryl O": 1}, "free_energy_above_it_with_no_outer_waters_kJ_per_mol": {"ωB97M-V": 3.4, "PBE0-D3(BJ)": 1.4, "r²SCAN-D4": 7.2, "LC-ωPBE-D3(BJ)": -3.7}}], "B3LYP-D4_harmonic_wavenumbers_cm⁻¹": "20 34 47 49 64 73 92 93 105 108 114 119 122 125 128 134 141 144 147 167 186 189 194 200 203 207 219 229 235 244 252 265 270 274 296 322 346 372 388 401 406 421 430 446 456 459 554 566 575 686 792 822 1031 1142 1212 1351 1570 1573 1574 1576 1577 1584 1590 3145 3518 3748 3768 3769 3770 3771 3772 3822 3824 3846 3846 3848 3851 3852", "B3LYP-D4_atoms_Å": "Ca 0.000 0.000 0.000; O -0.188 -2.314 -0.798; S 0.782 -3.324 -1.245; O 1.532 -2.674 -2.498; O 0.179 -4.524 -1.783; O 1.804 -3.565 -0.224; O -2.315 -0.753 0.245; O -1.386 2.063 -0.054; O 2.087 -0.264 -1.502; O -0.571 0.348 -2.370; O -0.514 0.495 2.357; O 1.560 -1.308 1.367; O 1.556 1.828 0.490; H 1.843 -1.758 -2.237; H 1.821 -2.152 0.938; H -3.058 -0.138 0.346; H -2.641 -1.460 -0.333; H -0.926 2.906 -0.183; H -2.167 2.115 -0.628; H 2.171 0.412 -2.195; H 2.940 -0.260 -1.038; H -1.453 0.676 -2.603; H -0.404 -0.381 -2.987; H 0.170 0.417 3.040; H -1.009 1.298 2.581; H 2.377 -0.921 1.715; H 2.166 2.171 -0.182; H 1.297 2.599 1.017", "its_clusters_with_outer_waters": [{"hydrogen_bonds_given_to_the_outer_waters": 13, "hydrogen_bonds_taken_from_them": 6, "ωB97M-V_charge_on_them_e": 0.4, "B3LYP-D4_bonds_to_the_centre_Å": {"sulfuryl O of HSO₄": [2.523], "H₂O": [2.415, 2.469, 2.522, 2.53, 2.53, 2.536, 2.568]}, "ωB97M-V_chemical_potential_less_that_with_no_outer_waters_kJ_per_mol": -0.9}], "the_first_cluster's_B3LYP-D4_atoms_Å": "Ca 0.000 0.000 0.000; O 0.097 -2.467 -0.517; S 1.198 -3.372 -0.857; O 1.862 -2.785 -2.170; O 0.766 -4.708 -1.246; O 2.227 -3.381 0.185; O -2.133 -0.982 0.565; O -1.326 2.090 -0.482; O 1.965 -0.272 -1.631; O -1.025 -0.202 -2.304; O -0.514 0.878 2.316; O 1.585 -1.077 1.557; O 1.592 1.962 0.224; H 1.980 -1.778 -2.047; H 1.961 -1.904 1.184; H -2.918 -0.410 0.707; H -2.457 -1.699 -0.032; H -0.767 2.714 -1.003; H -2.104 1.891 -1.049; H 1.790 0.311 -2.409; H 2.814 0.023 -1.230; H -1.931 0.174 -2.270; H -1.142 -1.092 -2.710; H -0.614 0.115 2.930; H -1.333 1.418 2.370; H 2.345 -0.571 1.932; H 2.514 1.681 0.039; H 1.626 2.328 1.133; O -1.716 -2.592 -3.470; H -2.250 -2.434 -4.262; H -1.210 -3.428 -3.647; O 1.652 2.355 2.958; H 0.800 1.849 2.895; H 1.497 3.096 3.562; O 0.845 1.297 -3.562; H 0.053 0.771 -3.283; H 0.924 1.190 -4.522; O 3.611 0.506 2.527; H 4.146 0.238 3.289; H 3.025 1.239 2.835; O 0.621 3.504 -1.844; H 1.123 3.090 -1.106; H 0.716 2.854 -2.574; O 4.070 0.727 -0.166; H 4.870 1.210 -0.424; H 4.112 0.613 0.813; O -3.073 -2.965 -1.096; H -2.649 -2.844 -1.979; H -4.023 -2.872 -1.258; O -3.487 1.042 -1.856; H -4.064 1.569 -2.428; H -3.973 0.912 -1.008; O -4.333 0.736 0.734; H -5.176 0.534 1.166; H -3.922 1.476 1.240; O -0.309 -4.891 -3.796; H 0.083 -4.932 -2.895; H -0.898 -5.658 -3.850; O -0.217 -1.532 3.605; H 0.517 -1.515 2.946; H 0.217 -1.520 4.470; O -2.640 2.570 1.826; H -2.142 2.628 0.971; H -2.758 3.478 2.143"}, {"species": "[Ca(SO₄)(H₂O)₇]", "spin": "singlet", "coordination_number": 8, "shape": "square antiprismatic", "bonds_to_the_centre": [{"donor": "sulfuryl O of SO₄", "B3LYP-D4_lengths_Å": [2.436], "ωB97M-V_bond_orders": [0.07]}, {"donor": "H₂O", "B3LYP-D4_lengths_Å": [2.449, 2.45, 2.469, 2.497, 2.502, 2.523, 2.529], "ωB97M-V_bond_orders": [0.06, 0.06, 0.05, 0.05, 0.05, 0.05, 0.05]}], "ωB97M-V_charges_e": {"Ca": 1.75, "SO₄": -1.74, "H₂O, on average": -0.0}, "most_positive_proton": {"on": "O", "ωB97M-V_charge_e": 0.424, "B3LYP-D4_bond_length_Å": 0.97}, "ωB97M-V_levels_eV": {"highest filled": -9.806, "lowest empty": 0.448}, "ωB97M-V_dipole_D": 27.39, "ωB97M-V_SMD_solvation_energy_kJ_per_mol": -324.3, "B3LYP-D4_zero_point_energy_kJ_per_mol": 488.1, "symmetry_number": 1, "searched": {"relaxations by the learned potential": 660, "constitutions ranked by DFT": 67, "forms that DFT began to relax": 11}, "other_forms": [{"form": "[Ca(SO₄)(H₂O)₅]", "spin": "singlet", "shape": "pentagonal bipyramidal", "donors": {"sulfuryl O of SO₄": 2, "H₂O": 5}, "free_energy_above_it_with_no_outer_waters_kJ_per_mol": {"ωB97M-V": -12.7, "PBE0-D3(BJ)": -14.5, "r²SCAN-D4": -7.9, "LC-ωPBE-D3(BJ)": -20.5}}, {"form": "[Ca(SO₄)(H₂O)₆]", "spin": "singlet", "shape": "capped trigonal prismatic", "donors": {"sulfuryl O of SO₄": 1, "H₂O": 6}, "free_energy_above_it_with_no_outer_waters_kJ_per_mol": {"ωB97M-V": -5.0, "PBE0-D3(BJ)": -8.3, "r²SCAN-D4": -3.8, "LC-ωPBE-D3(BJ)": -10.0}}], "B3LYP-D4_harmonic_wavenumbers_cm⁻¹": "38 48 65 75 81 101 104 107 111 117 119 131 132 138 146 149 153 169 172 183 193 200 207 211 218 228 234 238 259 265 278 313 328 351 363 390 396 407 426 434 450 469 485 514 575 583 602 704 749 794 949 1011 1040 1120 1564 1575 1576 1578 1584 1597 1624 3394 3452 3501 3703 3768 3770 3772 3818 3820 3821 3828 3846 3847 3849", "B3LYP-D4_atoms_Å": "Ca 0.000 0.000 0.000; O 1.890 -1.379 0.679; S 1.752 -2.591 1.552; O 0.891 -2.210 2.721; O 1.062 -3.649 0.764; O 3.072 -3.043 2.012; O -0.646 2.361 0.111; O -2.299 0.078 -0.896; O -0.095 -2.159 -1.251; O 0.374 0.524 2.445; O -1.433 -1.439 1.461; O 0.351 0.609 -2.346; O 2.180 1.267 0.091; H 2.703 0.491 0.363; H -1.911 -2.149 1.007; H 0.844 1.408 -2.587; H 1.111 1.132 2.609; H -1.583 2.605 0.167; H -0.963 -2.493 -1.520; H -3.056 0.006 -0.294; H -0.782 -1.894 2.044; H 0.658 -0.073 -2.963; H 0.685 -0.351 2.770; H 2.604 1.591 -0.718; H 0.263 -2.828 -0.618; H -0.189 2.972 0.708; H -2.553 0.756 -1.540", "forms_compared_with_outer_waters": {"about": "Each is from its own search, and as DFT left it. Their free energies are by ωB97M-V and B3LYP-D4's vibrations, since the learned potential's were in doubt here.", "forms": [{"form": "[Ca(SO₄)(H₂O)₇]", "spin": "singlet", "shape": "square antiprismatic", "donors": {"sulfuryl O of SO₄": 1, "H₂O": 7}, "free_energy_kJ_per_mol": 0}, {"form": "[Ca(SO₄)(H₂O)₅]", "spin": "singlet", "shape": "capped trigonal prismatic", "donors": {"sulfuryl O of SO₄": 2, "H₂O": 5}, "free_energy_kJ_per_mol": 10}]}, "its_clusters_with_outer_waters": [{"hydrogen_bonds_given_to_the_outer_waters": 10, "hydrogen_bonds_taken_from_them": 7, "ωB97M-V_charge_on_them_e": 0.15, "B3LYP-D4_bonds_to_the_centre_Å": {"sulfuryl O of SO₄": [2.451], "H₂O": [2.414, 2.485, 2.499, 2.507, 2.52, 2.554, 2.572]}, "ωB97M-V_chemical_potential_less_that_with_no_outer_waters_kJ_per_mol": -8.4}], "the_first_cluster's_B3LYP-D4_atoms_Å": "Ca 0.000 0.000 0.000; O 1.281 -1.900 0.868; S 0.897 -3.262 1.323; O 0.052 -3.145 2.551; O 0.102 -3.932 0.252; O 2.110 -4.055 1.626; O -0.205 2.546 -0.039; O -2.355 0.537 -0.672; O -0.310 -1.903 -1.567; O 0.408 0.681 2.280; O -1.691 -1.251 1.480; O 0.473 0.689 -2.378; O 2.382 0.716 -0.244; H 3.139 0.180 0.120; H -2.222 -1.923 0.993; H 0.182 1.578 -2.673; H 0.522 1.584 2.646; H -0.868 2.872 0.614; H -1.245 -1.959 -1.865; H -2.886 0.793 0.109; H -1.156 -1.804 2.091; H 0.105 0.062 -3.018; H 0.560 0.057 3.026; H 2.525 0.766 -1.202; H -0.160 -2.717 -1.036; H 0.648 2.941 0.249; H -2.600 1.158 -1.397; O 0.660 3.343 3.116; H -0.239 3.495 2.756; H 1.266 3.488 2.361; O -3.187 -0.265 -4.412; H -3.066 0.600 -3.955; H -2.417 -0.352 -4.994; O 4.418 -3.336 0.399; H 3.564 -3.622 0.812; H 4.331 -3.561 -0.539; O -1.924 3.304 1.955; H -2.451 2.473 2.052; H -2.567 4.013 1.809; O 4.429 -0.645 0.827; H 4.448 -1.619 0.635; H 5.294 -0.313 0.544; O 0.843 -1.185 4.266; H 0.567 -1.957 3.712; H 0.195 -1.146 4.985; O -3.047 -1.747 -2.060; H -3.134 -1.363 -2.963; H -2.936 -0.955 -1.484; O -2.711 -3.498 0.167; H -2.868 -3.110 -0.715; H -1.766 -3.763 0.165; O -3.234 0.907 1.981; H -4.088 0.710 2.394; H -2.709 0.068 2.005; O -2.954 2.046 -2.896; H -3.711 2.651 -2.890; H -2.145 2.617 -2.907; O 2.339 3.237 0.824; H 2.862 3.865 0.303; H 2.522 2.343 0.442; O -0.564 3.243 -2.600; H -0.193 4.100 -2.856; H -0.448 3.157 -1.615"}], "run_times": ["a search by a learned potential (OrbMol-v2, with a cheap continuum), with single points and forces by B3LYP-D4 in C-PCM water in PySCF, 3 runs (27 to 31 atoms): 627 to 739 s each on 16 vCPUs (AMD EPYC).", "relaxation of the likeliest forms by B3LYP-D4 in C-PCM water, in PySCF, 2 runs (27 to 31 atoms): 1,118 to 1,948 s each on 16 vCPUs (AMD EPYC, Intel Xeon).", "a search by a learned potential (OrbMol-v2, with a cheap continuum), with single points by B3LYP-D4 in C-PCM water in PySCF (3 atoms): 18 s on 8 vCPUs (AMD EPYC).", "relaxation of the likeliest forms by B3LYP-D4 in C-PCM water, in PySCF (3 atoms): 17 s on 4 vCPUs (AMD EPYC).", "vibrations by B3LYP-D4 in C-PCM water, in PySCF (3 atoms): 5 s on 4 vCPUs (AMD EPYC).", "def2-TZVPD single points in PySCF, in four functionals in SMD water, and in ωB97M-V also in C-PCM and a vacuum, 6 runs (3 to 25 atoms): 11 to 914 s each on 4 vCPUs (AMD EPYC).", "def2-TZVPD single points in PySCF, in four functionals in SMD water, and in ωB97M-V also in C-PCM and a vacuum, 4 runs (27 to 28 atoms): 675 to 830 s each on 8 vCPUs (AMD EPYC).", "vibrations by B3LYP-D4 in C-PCM water, in PySCF, 6 runs (21 to 28 atoms): 642 to 2,184 s each on 16 vCPUs (AMD EPYC, Intel Xeon).", "a search of outer waters by a learned potential (OrbMol-v2, with a cheap continuum), 3 runs (57 to 64 atoms): 1,275 to 1,587 s each on 32 vCPUs (AMD EPYC).", "relaxation with outer waters by B3LYP-D4 in C-PCM water, in PySCF, 2 runs (63 to 64 atoms): 780 to 1,080 s each on 32 vCPUs (AMD EPYC).", "vibrations with outer waters by B3LYP-D4 in C-PCM water, in PySCF, 11 runs (57 to 64 atoms): 1,955 to 4,558 s each on 32 vCPUs (AMD EPYC, Intel Xeon).", "def2-TZVPD single points in PySCF, in three functionals in SMD water, 3 runs (57 to 64 atoms): 981 to 1,509 s each on 32 vCPUs (AMD EPYC, Intel Xeon).", "a search by a learned potential (OrbMol-v2, with a cheap continuum), with single points by B3LYP-D4 in C-PCM water in PySCF (27 atoms): 477 s on 16 vCPUs (AMD EPYC).", "relaxation of the likeliest forms by B3LYP-D4 in C-PCM water, in PySCF (21 atoms): 467 s on 8 vCPUs (AMD EPYC).", "relaxation with outer waters by B3LYP-D4 in C-PCM water, in PySCF (57 atoms): 1,548 s on 16 vCPUs (AMD EPYC)."]}